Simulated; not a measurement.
{"formula": "Sr3YIrO6", "space_group": "R-3c", "property": "band gap's change with temperature", "method": {"name": "the non-adiabatic theory of Allen, Heine and Cardona, with r²SCAN's electrons and harmonic phonons from displaced atoms in a supercell, and a learned potential's thermal expansion", "program": "VASP 6.6.1, with our DFT code for the Born charges, the electronic permittivity and the expansion's effect on the gap; UPET 0.3.1 for the learned potentials; phonopy 4.13.0 to test the phonons; and our own scripts for the force constants, the longest polar waves, Fröhlich's estimate and the expansion", "known_error": "In our tests on tetrahedral group IV, III–V and II–VI semiconductors, 12 slopes near 300 K were typically 12% off measurement, mostly too gentle, and 15 zero-point shifts 40% off (most against the values in Miglio et al., arXiv:2011.12765), mostly too large in size, but other crystals may err far more: in LiH the method missed nearly all of the gap's measured fall from 0 to 300 K."}, "notes": ["Each shift, and each change of the cell, is from the static crystal, whose atoms are at rest. A band edge's shift is positive upward in energy. The edges' wave vectors are the ground state's, and a real or warm crystal may order its valleys otherwise. Excitons, spin–orbit coupling and the phonons' anharmonicity are left out.", "The thermal expansion is by the quasi-harmonic approximation to first order, in the learned potential PET-OMAD, on a structure that the potential relaxed and DFT didn't. Its strains are put on the cell that is given, and DFT gives their effect on the gap.", "Such potentials' expansions are typically 10 to 20% off measurement, and sometimes far more, and they often err on which axis expands more.", "The phonons were calculated in one supercell, of 44 atoms and with one wave vector for its electrons, and interpolated to a mesh of 12×12×12, with a correction for longer polar waves.", "A broadening of the levels by 20 meV leaves the polar phonons' part of the slope unsure by about 20%, and usually too steep.", "With Ir, spin–orbit coupling can change an edge and its shift.", "Fröhlich's binding, αħω, is what the field of the polar phonons alone would give a carrier at its band edge, and is only for comparison. Its mass is the square of the mean of √m over directions and over the edge's bands, a polar phonon's energy from the edge.", "A band edge's k is in the reciprocal vectors of the cell that is given.", "The gap at 300 K is the ground state's gap without spin–orbit coupling plus the shift, so it has that gap's error.", "The remaining notes are on the crystal's structure and ground state.", "In our tests on compounds of Rh, Ir, Pd, Pt or Au with oxygen or a halogen, the gap in r²SCAN was typically 30 to 50% narrower than HSE06's, which may itself be too wide.", "With spin–orbit coupling a gap in r²SCAN is usually too narrow, so it needn't be nearer the real one than the gap without."], "values": {"slope_at_300_K_meV_per_K": -1.03, "zero_point_shift_meV": -559, "shift_at_300_K_meV": -716, "change_from_0_to_300_K_meV": -157, "band_gap_at_300_K_in_r²SCAN_eV": 2.09, "by_vibrations_at_a_fixed_lattice": {"slope_at_300_K_meV_per_K": -0.97, "zero_point_shift_meV": -547, "shift_at_300_K_meV": -692}, "by_thermal_expansion": {"slope_at_300_K_meV_per_K": -0.06, "zero_point_shift_meV": -12, "shift_at_300_K_meV": -24}, "valence_edge_at_a_fixed_lattice": {"at": "the zone-boundary point k = (0.5, 0.5, 0)", "slope_at_300_K_meV_per_K": 0.41, "zero_point_shift_meV": 271, "shift_at_300_K_meV": 331}, "conduction_edge_at_a_fixed_lattice": {"at": "a point near k = (0.24, 0.1, 0)", "slope_at_300_K_meV_per_K": -0.56, "zero_point_shift_meV": -276, "shift_at_300_K_meV": -361}, "frohlich_coupling": {"hole": 5.0, "electron": 3.9}, "frohlich_binding_meV": {"hole": 249, "electron": 191}, "frohlich_mass_m_e": {"hole": 3.9, "electron": 2.2}, "mean_electronic_permittivity": 4.5, "mean_static_permittivity": 13.3, "mean_polar_phonon_meV": 50, "mean_phonon_meV": 36, "rms_displacement_along_one_axis_pm": {"O": {"0 K": 5.7, "300 K": 8.3}, "Sr": {"0 K": 3.8, "300 K": 7.6}, "Y": {"0 K": 3.4, "300 K": 6.5}, "Ir": {"0 K": 2.6, "300 K": 5.6}}, "volume_change_in_a_learned_potential_percent": {"0 K": 0.7, "300 K": 1.36}, "axes_change_at_300_K_in_a_learned_potential_percent": {"a": 0.54, "c": 0.28}}, "structure": {"cell": {"a": 9.774, "c": 11.408}, "sites": [["Sr", "18e", 0.369, 0, 0.25], ["Y", "6a", 0, 0, 0.25], ["Ir", "6b", 0, 0, 0], ["O", "36f", 0.0224, 0.1793, 0.3869]], "relaxed_in": "r²SCAN", "starting_structure": "a guess, made by putting other elements into another crystal's structure, and relaxing or resizing it with learned potentials"}, "ground_state": {"method": "r²SCAN", "program": "our DFT code", "energy_above_hull_meV_per_atom": 0, "band_gap_eV": 2.8, "band_gap_with_spin_orbit_eV": 2.65, "magnetic_order": "none"}, "notes_on_the_results": {"notes": ["A second learned potential, PET-MAD, gives its own expansion, likewise of a structure that it relaxed, which moves the gap by −12 meV at 0 K and −25 meV at 300 K, with a slope of −0.070 meV/K.", "Halving that mesh moves the shifts at 0 and 300 K by 5 and 6 meV, and the slope by 0.01 meV/K.", "In VASP's runs for the vibrations, the gap between the wave vectors of the ground state's edges is 2.84 eV before any shift."]}, "run_times": {"this_property": ["Our DFT code, r²SCAN single point, 8 runs (22 atoms): from 15 s (54 k-points) to 39 s (128 k-points) on 4 vCPUs (Intel Xeon), summing to 3.9 min.", "Our DFT code, r²SCAN DFPT permittivity and Born charges with their ground state (22 atoms, 54 k-points, further k-points of its own for the field's response): 20 s on 16 vCPUs (AMD EPYC).", "The learned potential PET-OMAD, relaxation, and quasi-harmonic phonons in supercells (22-atom unit cell): 4.7 min on 4 vCPUs (AMD EPYC).", "Our DFT code, r²SCAN single point with band energies, 10 runs (22 atoms, 32 k-points): from 11 s (bands at 3 k-points) to 45 s (bands at 27 k-points) on 4 vCPUs, summing to 4.3 min.", "The learned potential PET-MAD, relaxation, and quasi-harmonic phonons in supercells (22-atom unit cell): 7.7 min on 4 vCPUs (AMD EPYC)."]}}